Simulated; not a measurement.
{"formula": "CuNi(CN)4", "space_group": "Cmcm", "property": "electronic permittivity and Born charges", "method": {"name": "HSE06 perturbation theory, with the ions held, on the structure from r²SCAN+rVV10, in its magnetic order and averaged over that order's domains", "program": "dft", "known_error": "In our tests of HSE06 on 15 magnetic insulators, beside four in which it gave no value or didn't finish, the electronic permittivity was typically 6% from the measured one, and no crystal's mean error was much over 10%, except in two compounds of Eu, whose values were 20 and 51% too high, but no tested crystal was made of layers or chains."}, "notes": ["The indices and the reflectance, at normal incidence, hold well below the gap and above the vibrations, and the polarisability is by Clausius and Mossotti's relation. A single permittivity is a mean over directions, and the single index and the reflectance follow from the mean electronic permittivity. The principal indices are listed lowest first, and the birefringence is their spread.", "Tensors have x along a and y in the plane of a and b, and a Born tensor is that of the atom at its site's listed position, with a row for each direction of the field. An element's sites are numbered in the structure's order.", "The structure's stability wasn't tested in HSE06.", "The remaining notes are on the crystal's structure and ground state.", "Without a U, the gap in r²SCAN+rVV10 of a compound with moments on an open d shell can be several times too narrow.", "r²SCAN+rVV10 can choose the wrong magnetic order, or give one to a crystal that really has none."], "caution": "Some of these results are doubtful; see the notes after them.", "values": {"electronic_permittivity": 3.07, "refractive_index": 1.75, "principal_refractive_indices": [1.531, 1.853, 1.854], "birefringence": 0.322, "reflectance_below_the_gap": 0.075, "electronic_polarisability_Å3_per_formula_unit": 14.1, "electronic_permittivity_tensor": [[3.43, 0, 0], [0, 3.44, 0], [0, 0, 2.35]], "born_charges_e": [{"site": "Cu", "mean": 2.11, "tensor": [[2.45, 0, 0], [0, 2.44, 0], [0, 0, 1.44]]}, {"site": "Ni", "mean": -0.16, "tensor": [[-0.6, 0, 0], [0, -0.72, 0], [0, 0, 0.83]]}, {"site": "C1", "mean": 0.47, "tensor": [[0.42, 0, 0], [0, 1.07, 0], [0, 0, -0.06]]}, {"site": "C2", "mean": 0.55, "tensor": [[0.45, 0, 0], [0, 1.28, 0], [0, 0, -0.09]]}, {"site": "C3", "mean": 0.48, "tensor": [[1.05, 0.01, 0], [0.03, 0.4, 0], [0, 0, -0.01]]}, {"site": "N1", "mean": -1.01, "tensor": [[-0.42, 0, 0], [0, -1.86, 0], [0, 0, -0.74]]}, {"site": "N2", "mean": -1.06, "tensor": [[-0.47, 0, 0], [0, -2.08, 0], [0, 0, -0.63]]}, {"site": "N3", "mean": -0.93, "tensor": [[-1.96, 0.02, 0], [0.05, -0.46, 0], [0, 0, -0.36]]}]}, "structure": {"cell": {"a": 9.813, "b": 9.863, "c": 5.981}, "sites": [["Cu", "4c", 0, 0.1126, 0.25], ["Ni", "4c", 0, 0.612, 0.25], ["C", "4c", 0, 0.4266, 0.25], ["C", "4c", 0, 0.7977, 0.25], ["C", "8g", 0.1867, 0.6124, 0.25], ["N", "4c", 0, 0.3091, 0.25], ["N", "4c", 0, 0.9154, 0.25], ["N", "8g", 0.1954, 0.1127, 0.25]], "relaxed_in": "r²SCAN+rVV10", "starting_structure": "a calculated one from the Materials Cloud three-dimensional crystals database, as copied in the data set Massive Atomic Diversity"}, "ground_state": {"method": "r²SCAN+rVV10", "program": "dft", "energy_above_hull_meV_per_atom": 406, "magnetic_order": "antiferromagnetic"}, "notes_on_the_results": {"notes": ["Light that passes straight through the layers has indices of 1.853 and 1.854, which differ by 0.001.", "Where the gap without exact exchange is narrow or closed, as it is here, HSE06's electronic permittivity can be far off."]}, "run_times": {"this_property": ["HSE06 single point (40 atoms, 18 k-points, spin-polarised): 76 s on 16 vCPUs (AMD EPYC).", "HSE06 DFPT permittivity and Born charges with their ground state (40 atoms, 18 k-points, further k-points of its own for the field's response, spin-polarised): 17 min on 32 vCPUs (AMD EPYC).", "Together these used 9.3 vCPU-hours."]}}